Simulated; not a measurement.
{"formula": "DyCd2", "space_group": "P6/mmm", "property": "optical response and colour of a metal", "method": {"name": "r²SCAN", "program": "our DFT code", "known_error": "In our tests on 21 metals, its reflectance near 633 nm missed the measured one by 4 percentage points in the median, but by 19 to 28 in copper, TiN and AuAl₂, and in an earlier test by 38 in VN."}, "notes": ["The spectrum is that of independent particles, without local fields or spin–orbit coupling. The free electrons' damping isn't calculated, but taken as 0.1 eV. The transitions between bands are smeared by 0.1 eV, and their lifetimes, which would smooth peaks and dips, are left out.", "A reflectance is a flat surface's at normal incidence, and the colour is that of its mirror reflection in daylight. They and ε are means over polarisations. The film is free-standing and has that mean ε, and the sunlight is AM1.5G. The sphere is far smaller than the wavelength, and a value for a range is a mean over photon energy. The dip is the lowest clear local minimum from 390 to 750 nm, and its place is only rough.", "The 4f electrons of Dy are held in the core, so every transition from or to them is missing.", "The lowest plasmon is taken as the first energy at which ε₁ rises through zero with an ε₂ under 2, or under 5 if that zero is sharp. The strongest peak of energy loss can lie far higher.", "The remaining notes are on the crystal's structure and ground state.", "Dy is calculated as trivalent, with its 4f electrons held in the core, so their moment and levels are left out. Its PAW file is pslibrary's, regenerated with an added f projector that was set by agreement with VASP."], "structure": {"cell": {"a": 4.897, "c": 3.467}, "sites": [["Dy", "1a", 0, 0, 0], ["Cd", "2d", "1/3", "2/3", 0.5]], "relaxed_in": "r²SCAN", "starting_structure": "a calculated one from the Materials Project"}, "values": {"unscreened_plasma_energy_of_free_electrons_eV": 5.4, "least_unscreened_plasma_energy_over_polarisations_eV": 4.72, "polarisation_of_plasmon_and_onset": "along c", "lowest_plasmon_eV": 7.44, "interband_onset_eV": null, "reflectance_percent": {"450 nm": 42, "550 nm": 46, "633 nm": 58, "650 nm": 59}, "permittivity_at_633_nm": {"ε1": -7.4, "ε2": 12}, "dip_in_reflectance": {"wavelength_nm": 500, "reflectance_percent": 42}, "interband_ε2": {"0.5 eV": 19, "0.75 eV": 18, "1 eV": 20, "1.25 eV": 19, "1.5 eV": 21, "2 eV": 11, "3 eV": 12, "5 eV": 7.2}, "plasmonic_quality_−ε1/ε2_at_633_nm": 0.63, "colour_CIELAB": {"L*": 75, "a*": 8, "b*": 6, "C*": 10}, "sunlight_absorbed_by_an_opaque_piece_percent": 42, "daylight_through_a_10_nm_film_percent": 44, "width_of_hyperbolic_range_eV": 0.0, "absorption_of_a_small_sphere_in_water_um2_per_um3": {"400 to 700 nm": 21, "700 to 1350 nm": 6.7}, "mean_interband_ε2_from_800_to_2500_nm": 19}, "ground_state": {"method": "r²SCAN", "program": "our DFT code", "energy_above_hull_meV_per_atom": 0, "magnetic_order_without_4f_moments": "none"}, "notes_on_the_results": {"notes": ["The free electrons' plasma energy is 5.40 eV (4.7 across c and 6.6 along c). The plasmon is given for light polarised along c, where the crystal conducts best. That polarisation's ε₁ first rises through zero at 3.88 eV, but with an ε₂ of 6.2 that is too damped to count as a plasmon. The lowest zero that is sharp, or has little loss, is the plasmon at 7.44 eV. By axis, the lowest plasmons are: none under 8 eV (a zero at 2.19 eV is too damped) across c and 7.44 eV (a zero at 3.88 eV is too damped) along c.", "Up to 8 eV, the mean ε₂ of the transitions between bands has local peaks of 21 at 1.5 eV, 12 at 3.2 eV and 7.9 at 5.2 eV. For light polarised along c, the ε₂ of the transitions between bands is already over 1 at 0.3 eV, the lowest energy that is looked at, so no onset is given. A clear window, in which it stays under 1 just above the plasmon, is looked for only where the plasmon lies under 5 eV.", "At 633 nm, by axis, ε is −3.3 + 9.9i across c and −16 + 16i along c. Depending on the polarisation, it reflects 50% across c and 73% along c, a contrast of 23 points.", "Between 0.5 and 5 eV, a small sphere of it in water absorbs with its most prominent peak at 4.68 eV, where its cross-section for each volume is 78 μm² per μm³ and ε is −1.1 + 4.9i for the polarisation that absorbs most. The sphere's plasmon needs ε₁ near −3.5 and a small ε₂.", "From 2.20 eV to 3.48 eV, ε₁ is negative for one polarisation and positive for another, and that is the widest of several such stretches. But to count as hyperbolic it has to be larger in size than ε₂ in both, and no such range is 0.05 eV wide. Within that stretch it comes nearest at 2.64 eV, where ε is 5.4 + 9.4i across c and −5.4 + 7.4i along c.", "The remaining notes are on the crystal's structure and ground state.", "An estimate puts this formula's other structure higher. It rests on a stored DFT result in our DFT code's r²SCAN+rVV10, shifted by a fit to the scale of our DFT code's r²SCAN. Only the shift depends on a structure that a learned potential relaxed."]}, "run_times": {"this_property": ["Our DFT code, r²SCAN single point with independent-particle optics (3 atoms, 1,053 k-points, 26 empty bands): 5.5 min on 4 vCPUs (AMD EPYC)."]}}